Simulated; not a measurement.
{"formula": "ZnScGaO4", "space_group": "R3m", "property": "Seebeck coefficient against doping and temperature", "of": {"carriers": "holes"}, "method": {"name": "Boltzmann equation at a constant relaxation time, on r²SCAN's bands with spin–orbit coupling", "program": "The DFT code and BoltzTraP2 26.3.1", "known_error": "In our only tests with gaps over 1 eV in r²SCAN, on three oxides and TiCoSb, whose gaps reach 2.2 eV, it fell short of all 14 measured coefficients, typically by a third. Our checks add no k-points between the lines that a note describes, so a value can occasionally be off by several times what they show, above all where many bands cross near an edge, as in a supercell."}, "notes": ["Each mass is that of one parabolic band with as many holes and the same conductivity or Seebeck coefficient.", "While one sign of carrier conducts, the coefficient depends on how the relaxation time changes with energy, and not on its length. The second set of values has scattering in proportion to the density of states, which in doped crystals missed measurements by more, nearly always falling short, and sometimes had the wrong sign.", "Doping only moves the Fermi level in the static crystal's bands, which is crude at 10²¹ per cm³. Phonon drag and polarons are left out, and whether the crystal can be so doped or so heated isn't calculated.", "The remaining notes are on the crystal's structure and ground state.", "The gap in r²SCAN is typically 20 to 30% too narrow, by our tests."], "caution": "Some of these results are doubtful; see the notes after them.", "values": {"net_doping_per_cm3": [1e+18, 1e+19, 1e+20, 1e+21], "seebeck_coefficient_microvolt_per_K": {"300 K": [668, 470, 276, 101], "600 K": [746, 548, 350, 158], "900 K": [791, 593, 395, 202]}, "seebeck_coefficient_with_scattering_by_density_of_states_microvolt_per_K": {"300 K": [629, 432, 239, 86], "600 K": [714, 516, 319, 132], "900 K": [753, 555, 357, 162]}, "seebeck_coefficient_by_axis_microvolt_per_K": {"a": {"300 K": [668, 470, 275, 99], "600 K": [742, 544, 346, 153], "900 K": [782, 584, 386, 191]}, "c": {"300 K": [812, 614, 418, 204], "600 K": [912, 713, 513, 302], "900 K": [965, 766, 567, 360]}}, "conductivity_over_relaxation_time_1e18_per_ohm_m_s": {"300 K": [0.011, 0.11, 1.1, 10], "600 K": [0.01, 0.1, 1.0, 9.9], "900 K": [0.0095, 0.095, 0.95, 9.2]}, "conductivity_over_relaxation_time_by_axis_1e18_per_ohm_m_s": {"a": {"300 K": [0.016, 0.16, 1.6, 15], "600 K": [0.015, 0.15, 1.5, 14], "900 K": [0.014, 0.14, 1.4, 13]}, "c": {"300 K": [0.0002, 0.0021, 0.022, 0.49], "600 K": [0.00067, 0.0067, 0.07, 1.0], "900 K": [0.0014, 0.014, 0.14, 1.8]}}, "fermi_level_below_the_valence_band_top_eV": {"300 K": [-0.14, -0.08, -0.02, 0.08], "600 K": [-0.33, -0.21, -0.09, 0.06], "900 K": [-0.54, -0.36, -0.18, 0.02]}, "conductivity_mass_in_electron_masses": {"300 K": [2.6, 2.6, 2.6, 2.7], "600 K": [2.7, 2.7, 2.8, 2.8], "900 K": [3.0, 3.0, 3.0, 3.1]}, "seebeck_mass_in_electron_masses": {"300 K": [3.9, 3.9, 3.9, 3.6], "600 K": [3.5, 3.5, 3.5, 3.3], "900 K": [3.3, 3.3, 3.3, 3.3]}, "highest_power_factor_over_relaxation_time_1e10_W_per_m_K2_s": {"300 K": 12, "600 K": 25, "900 K": 37}, "doping_at_that_power_factor_per_cm3": {"300 K": 5e+20, "600 K": 9e+20, "900 K": 1e+21}, "seebeck_coefficient_at_that_power_factor_microvolt_per_K": {"300 K": 148, "600 K": 164, "900 K": 202}, "gap_of_these_bands_eV": 2.92}, "structure": {"cell": {"a": 3.271, "c": 25.517}, "sites": [["Zn", "3a", 0, 0, 0], ["Sc", "3a", 0, 0, 0.2169], ["Ga", "3a", 0, 0, 0.4347], ["O", "3a", 0, 0, 0.102], ["O", "3a", 0, 0, 0.3575], ["O", "3a", 0, 0, 0.5113], ["O", "3a", 0, 0, 0.9234]], "relaxed_in": "r²SCAN", "starting_structure": "a calculated one, made by putting other elements into a structure from the Materials Project or the Crystallography Open Database and relaxing it with the learned potential PET-OMat"}, "ground_state": {"method": "r²SCAN", "program": "dft", "energy_above_hull_meV_per_atom": 36, "magnetic_order": "none"}, "notes_on_the_results": {"notes": ["The bands have a gap of 2.92 eV, against a gap of 2.94 eV without spin–orbit coupling.", "Within 0.3 eV of their top, the valence bands have maxima at the zone-boundary point k = (0, 0, 1.5) (one valley) and at the zone-boundary point k = (0, 0, 1.5) (one valley, 0.04 eV lower). Here k is in the reciprocal axes of the conventional cell. Valleys with a barrier of under 15 meV between them count as one. Where two bands cross, the interpolation can make the crossing look like a valley.", "The sums count the calculated bands' states within 1.2 eV of the band edges, with BoltzTraP2's limit on the Fermi function's argument (fd._FD_XMAX) set to 60. For the second set, our script finds the mean squared velocity at each energy in bins of 0.005 meV, on up to eight randomly shifted k-meshes.", "BoltzTraP2 interpolated the bands from 611 k-points that symmetry leaves distinct, and misses further points near the edges by about 1 meV. The crystal's lattice planes lie up to 8.5 Å apart, so each k-point near a band edge was put on a line of 16 across the zone, at right angles to those planes. As a check, the sums were repeated with lines of half as many, and with a Fourier series that is smoother from one line to the next, each time with other random shifts. That changes the given tables of Seebeck coefficients and conductivities by 1% or less, with a coefficient's size taken as at least 86 μV/K and at most 500.", "The values without an axis are for grains of all orientations side by side. It can conduct under 5% as well along c as it does at best, so the coefficient there is of little use.", "The highest power factor is sought among the dopings of 10¹⁷ to 10²¹ per cm³ that give the coefficient the carriers' own sign, and leave the Fermi level within 0.5 eV of the gap. At 900 K it is still rising at one of those limits."]}, "run_times": {"this_property": ["r²SCAN+SOC single point with band energies (7 atoms, 121 k-points, bands at 66 k-points): 6 s on 16 vCPUs (AMD EPYC).", "r²SCAN+SOC single point with band energies, 2 runs (7 atoms, 121 k-points): 12 s (bands at 12 k-points) and 15 s (bands at 41 k-points) on 4 vCPUs (Intel Xeon).", "r²SCAN+SOC single point with band energies, 3 runs (7 atoms, 121 k-points): from 29 s (bands at 173 k-points) to 33 s (bands at 172 k-points) on 4 vCPUs (Intel Xeon), summing to 91 s.", "BoltzTraP2, band interpolation and Boltzmann transport, 3 runs (7 atoms, 12 bands): from 31 s to 48 s (both of those: 611 irreducible k-points) on 4 vCPUs (AMD EPYC), summing to 1.9 min.", "BoltzTraP2, band interpolation and search for valleys (7 atoms, 12 bands, 99 irreducible k-points): 7 s on 4 vCPUs (AMD EPYC).", "Together these used 17 vCPU-minutes."]}}